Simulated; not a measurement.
{"formula": "Ba5In2Bi", "space_group": "I4/mcm", "property": "surface energy and work function", "of": {"face": "(0 0 1)", "terminations": ["Bi, with 2 Ba at 1.73 Å beneath it as cut", "2 Ba, with BaIn2 at 2.39 Å beneath it as cut"]}, "method": {"name": "r²SCAN on a slab", "program": "dft", "known_error": "In our r²SCAN tests on four faces of Fe and Ni, work functions were 0.25 to 1.0 eV too low, and Fe's mean surface energy matched measurement; other magnets' are untested."}, "notes": ["The slab was started in the crystal's magnetic order, and no other was tried at the face.", "The surface stress is rough: in our test on one face of a metal, it went from 0.8 to 1.9 N/m with the mesh and the thickness.", "The cut breaks 11.6 Ba–Bi (3.84 to 4.12 Å) and 4.6 Ba–Ba (3.96 Å) bonds per nm², for the two new faces together.", "The slab's two sides differ, so its energy and stress are their means, and any pair of numbers is in the order of the terminations.", "The slab is bare and stoichiometric. A learned potential (PET-OMat) chose its cut and starting positions, from which r²SCAN relaxed it, with its middle held. A reconstruction may have been missed, and no other thickness was tried.", "The values leave out spin–orbit coupling."], "caution": "The crystal's structure or ground state is in some doubt; see the notes after the results.", "values": {"mean_surface_energy_J_per_m2": 0.4, "work_function_eV": [3.71, 2.17], "mean_tensile_surface_stress_averaged_over_directions_N_per_m": 0.0, "outer_atoms_move_out_from_slab_middle_A": [{"Bi": -0.61}, {"Ba": -0.04}]}, "structure": {"cell": {"a": 9.303, "c": 16.476}, "sites": [["Ba", "4c", 0, 0, 0], ["Ba", "16l", 0.1768, 0.6768, 0.1451], ["In", "8h", 0.3889, 0.8889, 0], ["Bi", "4a", 0, 0, 0.25]], "relaxed_in": "r²SCAN", "starting_structure": "a calculated one from the Alexandria database", "slab": {"atoms": 32, "thickness_A": 16.5, "surface_cell": {"a": 9.3, "b": 9.3, "gamma": 90.0}}}, "ground_state": {"method": "r²SCAN", "program": "dft", "energy_above_hull_meV_per_atom": 7, "magnetic_order": "ferromagnetic", "kind_of_order_is_decided_in_this_method": false}, "notes_on_the_results": {"notes": ["Another cut of this face gives 0.36 J/m².", "The remaining notes are on the crystal's structure and ground state.", "The magnetic order is undecided, since the lowest states are too close to rank with confidence. DFT often gives a metal weak moments that the real one lacks, so this one's may not be real."]}, "run_times": {"this_property": ["The learned potential PET-OMat, first guess at the structure, which DFT may not use (16 atoms): 10 s on 4 vCPUs (AMD EPYC).", "The learned potential PET-OMat, screening and relaxations of candidate slabs, 3 runs (at most 96 atoms): from 60 s (1 face) to 6.5 min (14 faces) on 16 vCPUs (AMD EPYC), summing to 9.1 min.", "r²SCAN relaxation in a fixed cell, 6 runs (spin-polarised, cell with vacuum): from 1.8 min (32 atoms, 16 k-points, 5 steps) to 53 min (48 atoms, 12 k-points, 23 steps) on 16 vCPUs (Intel Xeon), summing to 1.7 h.", "r²SCAN single point, 10 runs (spin-polarised): from 1.9 min (32 atoms, 36 k-points, cell with vacuum) to 21 min (64 atoms, 24 k-points, cell with vacuum) on 16 vCPUs (Intel Xeon), summing to 90 min.", "Together these used 54 vCPU-hours.", "These runs were for 6 cuts of its faces together."]}}